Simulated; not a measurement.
{"property": "XPS core-level shifts at a defect", "host": "wurtzite AlN", "formula": "AlN", "space_group": "P6_3mc", "defect": "Ga on a site of Al next to an interstitial N", "symbol": "Ga_Al–N_i(-3)", "charge": -3, "series": ["Core-level shifts of Ga in wurtzite AlN", "Core-level shifts of the host's atoms around a guest on a site of Al next to an interstitial N in wurtzite AlN"], "method": "Every value is calculated by DFT, and not measured, in the plane-wave PAW program VASP 6.6.1. The cell has 160 sites, on a lattice from r²SCAN in our DFT code, with one mean-value k-point, a cutoff of 410 eV, a finer grid for the density than usual and the PAW files Al_GW, Ga_d_GW and N. The start is the lowest state of this charge in an earlier search of many sites, shapes and spins, in r²SCAN and HSE06. Its relaxation is in the meta-GGA r²SCAN, as a closed shell. That state's bonds, charges and core levels are used to choose at most three atoms, within 5.5 Å of the defect. On that structure, r²SCAN, the screened hybrid HSE06 and the GGA PBEsol give each one's binding energy as the difference of two total energies (ΔSCF), without and with a whole core hole. Its electron leaves the cell, the valence electrons relax, and the atoms and the other core electrons are held. The hole has no spin, and there is no spin–orbit coupling. Such an energy holds a constant of the PAW file, so only its shift is given, from a reference in the same supercell. Our own code aligns each cell with the perfect one by its far atoms' core levels, and takes out the potential of a charged defect's images, as Kumagai and Oba's point charges (Phys. Rev. B 89, 195205) in the crystal's calculated static permittivity. Bader charges are from critic2, with the smooth valence density summed in the whole density's basins, so they can differ from all-electron ones. The warm-ups start from neutral atoms' density, which in a charged cell draws a harmless warning from VASP's mixer (BRMIX).", "definitions": "A positive shift is to a higher binding energy. It's that between two peaks of one sample, with one Fermi level, in the limit of few defects. A defect that moves the Fermi level also moves all the peaks together, which isn't counted. A charged defect's own potential is counted, with no screening by free carriers or by a nearby defect of the other sign. The initial-state part is from the Kohn–Sham core level in the ground state, and the screening part is the rest, which is negative where the electrons screen the hole better than at the reference. The final state is the one that an SCF with a closed shell reached, and there are no satellites, widths or intensities. Few atoms lie beside a dilute defect, so a shift doesn't show that its peak could be seen. A small v is a vacancy.", "lab_check": "This method missed its lab check, whose mark was a mean miss of 25%. On 36 shifts of a host's atom with one or two known bonds changed, r²SCAN's mean miss was 0.63 eV, or 56% of the measured shifts' mean size (59% in HSE06 and 52% in PBEsol). Of the 34 that were measured at 0.3 eV or more, it gave 33 the right sign and 1 almost no shift, but it gave the smaller shift of Si–H in silicon the wrong sign. All are lines of O, C, Si, Ge or As, so no metal's line was checked, and none was measured at a lone defect in a bulk crystal. They are of the same bond at a surface, at an interface or in a film, where its strain, screening and charge differ. Our shift was too large in 13 of the 14 where our defect was charged (mostly O–H), and too small in 15 of the 22 where it was neutral. On 6 shifts between two forms of a guest, mostly in heavily doped or implanted samples, r²SCAN's mean miss was 2.55 eV (89%), with every sign right. Most of that miss is from two shifts in SiO₂ between forms of opposite charge, which it made about 2.5 times too large.", "known_error": "In our tests in r²SCAN, a cell about twice as large moved 35 shifts at 16 charged defects by a mean 0.02 eV (1.5% of their mean size) and at most 0.08, and 12 shifts at 6 neutral ones by a mean 0.04 eV (6%) and at most 0.15, at a deep defect in silicon. A cutoff of 600 eV with harder PAW files for the light elements moved 20 shifts by a mean 0.01 eV (0.7%). Like atoms' core levels in the perfect cells differ by up to 0.04 eV, and mostly by under 0.01, so a shift of under 0.1 eV means little. Searching 61 defects again, with three times the random moves, found a lower state at 7 of their 183 stable charges (4%).", "notes": ["In our tests on a few gas molecules, the frozen core of this PAW file for Al put two Al 2p shifts a mean 0.15 eV (12%) off all-electron ΔSCF's in PySCF."], "lines": [{"line": "Ga 2p", "atom": "Ga2", "which": "the defect's own Ga", "neighbours_in_r²SCAN": "4 N at 1.93 to 1.97 Å", "Bader_charge_in_r²SCAN_e": 1.59, "against": "the line of Ga_Al(0) in the same crystal", "shift_eV": {"r²SCAN": -1.48, "HSE06": -1.49, "PBEsol": -1.45}, "agreement_between_methods": "The three methods agree on the sign. They span 0.04 eV, or 3% of their mean size.", "parts_in_r²SCAN_eV": {"initial_state": -1.44, "screening": -0.04}, "alignment_and_images_included_in_r²SCAN_eV": -1.14, "reference_sites_in_r²SCAN": [{"neighbours": "4 N at 1.94 to 1.95 Å", "Bader_charge_e": 1.6}]}, {"line": "N 1s", "atom": "N1", "which": "part of the defect itself, on no site of N's own or sharing one", "neighbours_in_r²SCAN": "5 Al at 1.77 to 2.03 Å", "Bader_charge_in_r²SCAN_e": -2.39, "against": "the line of N in the perfect crystal", "shift_eV": {"r²SCAN": -3.76, "HSE06": -3.74, "PBEsol": -3.54}, "agreement_between_methods": "The three methods agree on the sign. They span 0.22 eV, or 6% of their mean size.", "parts_in_r²SCAN_eV": {"initial_state": -3.64, "screening": -0.12}, "alignment_and_images_included_in_r²SCAN_eV": -1.13, "reference_sites_in_r²SCAN": [{"neighbours": "4 Al at 1.89 to 1.90 Å", "Bader_charge_e": -2.41}]}, {"line": "Al 2p", "atom": "Al8", "which": "the Al whose bonds the defect changes most, or one of several such, which is on or near a site of its own, 2.0 Å from the nearest part of the defect", "neighbours_in_r²SCAN": "5 N at 1.85 to 2.06 Å", "Bader_charge_in_r²SCAN_e": 2.43, "against": "the line of Al in the perfect crystal", "shift_eV": {"r²SCAN": -1.95, "HSE06": -1.96, "PBEsol": -1.91}, "agreement_between_methods": "The three methods agree on the sign. They span 0.05 eV, or 3% of their mean size.", "parts_in_r²SCAN_eV": {"initial_state": -1.84, "screening": -0.11}, "alignment_and_images_included_in_r²SCAN_eV": -1.11, "reference_sites_in_r²SCAN": [{"neighbours": "4 N at 1.89 to 1.90 Å", "Bader_charge_e": 2.41}]}], "structure_in_r²SCAN": {"shape": "One N lies between the sites, with 5 Al at 1.77 to 2.03 Å. One Ga lies on a 4-fold site of Al, with 4 N at 1.93 to 1.97 Å. Those two atoms are 2.73 Å apart. Of the host's other atoms, these have drawn together: Al–N from 3.08 to 1.90 Å. Of the host's other atoms, these have drawn apart: Al–N from 1.90 to 3.14 Å.", "largest_force_eV_per_Å": 0.03, "triplet_above_the_closed_shell_at_this_structure_and_k_point_eV": 3.79, "nearest_and_most_shifted_atoms": {"columns": "atom, x, y and z (Å from the defect's middle), Bader charge (e), and initial-state shift (eV; Al 2p, Ga 2p and N 1s) from its own site in the perfect crystal, or for one of the defect's own atoms from its reference", "rows": ["N1 0.993 0.569 -0.746 -2.39 -3.64", "Ga2 -0.993 -0.569 0.747 +1.59 -1.44", "Al3 2.020 1.167 -2.063 +2.40 -1.77", "N4 -1.141 1.289 0.235 -2.17 -1.96", "N5 0.535 -1.639 0.240 -2.18 -1.96", "N6 -2.606 -1.493 0.101 -2.23 -1.03", "N7 -0.999 -0.577 2.717 -2.24 -1.12", "Al8 2.004 -0.416 0.643 +2.43 -1.84", "Al9 0.648 1.945 0.641 +2.43 -1.84", "Al10 0.643 -1.214 -1.632 +2.43 -1.47", "Al11 -0.735 1.167 -1.638 +2.43 -1.45", "N12 2.348 1.353 1.056 -2.38 -3.64", "N13 2.227 -0.652 -2.601 -2.41 -1.96", "N14 0.547 2.258 -2.598 -2.41 -1.92", "N15 -0.996 -0.574 -2.406 -2.41 -1.61", "Al16 -2.546 -1.467 3.210 +2.41 -0.95", "N17 2.106 -0.653 2.684 -2.40 -1.99", "N18 0.495 2.155 2.688 -2.40 -1.99"]}, "references": {"Ga_Al(0)": "One Ga lies on a 4-fold site of Al, with 4 N at 1.94 to 1.95 Å."}, "primitive_cell_Å": ["3.1071 0.0000 0.0000", "-1.5536 2.6908 0.0000", "0.0000 0.0000 4.9789"], "supercell_matrix": [[-4, 0, 0], [1, -2, 2], [2, 5, 0]], "nearest_image_Å": 12.4}, "run_times": ["r²SCAN relaxation in VASP, with core levels and a triplet's single point, 2 runs (160 to 161 atoms): 556 to 936 s each on 16 vCPUs (AMD EPYC).", "r²SCAN relaxation of the perfect cell in VASP, with core levels (160 atoms): 212 s on 16 vCPUs (AMD EPYC).", "r²SCAN single point in VASP, and its Bader charges in critic2, 3 runs (160 to 161 atoms): 281 to 478 s each on 16 vCPUs (AMD EPYC).", "r²SCAN single points without a core hole and with each, in VASP, from a semilocal warm-up, 4 runs (160 to 161 atoms): 349 to 820 s each on 16 vCPUs (AMD EPYC, Intel Xeon).", "HSE06 single point without a core hole, in VASP, from a semilocal warm-up, 3 runs (160 to 161 atoms): 625 to 774 s each on 16 vCPUs (AMD EPYC, Intel Xeon).", "HSE06 single point with a core hole, in VASP, from a semilocal warm-up, 6 runs (160 to 161 atoms): 332 to 749 s each on 16 vCPUs (AMD EPYC, Intel Xeon).", "PBEsol single points without a core hole and with each, in VASP, from a semilocal warm-up, 4 runs (160 to 161 atoms): 110 to 264 s each on 16 vCPUs (AMD EPYC, Intel Xeon).", "PBEsol single point without a core hole, in VASP, from a semilocal warm-up (160 atoms): 184 s on 16 vCPUs (AMD EPYC)."]}